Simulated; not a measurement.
{"formula": "Cs3NdCr3O12", "space_group": "C2/c", "property": "orbital make-up of the electronic states", "method": {"name": "r²SCAN, with Löwdin's projections of the states", "program": "our DFT code", "known_error": "In our tests on 61 crystals, our DFT code and VASP agreed within 0.05 eV on a centre and 1 point on a share nine times in ten, but another choice of orbitals often changes a share by 10 to 60% of itself, and typically moves a centre by 0.1 eV, or by 0.3 for an early metal's d and 0.7 for a metal's p."}, "notes": ["Our DFT code projects the states on free atoms' orbitals, made orthogonal by Löwdin's method, and our own script averages over energy, so counts and shares are approximate.", "A shell's centre is the mean energy of the middle 80% of its filled states, over all its element's atoms, and its marks are the means around their 10% and 90% points. Its count includes its share of the bonds, so a formally empty shell has one too.", "What a shell has below the lowest energy that is counted, as in the 2s bands of N, O and F, is left out, so its count can be short.", "Energies are from the valence-band top, and states are counted down to −12 eV, or −17 for Cs 5p. A shell may have gaps between its marks, so its centre is a mean and needn't be a level. Weight in a distant band can pull a mark far out, and the centre too.", "The shares of the highest filled and the lowest empty state are means over any states that are degenerate with them. Those within 0.3 eV can differ, since a flatter band nearby can outweigh that state.", "The rest of the states lies in shells that aren't named, such as most elements' outer s, or in no orbital, as between the atoms. Most metals' empty p shells aren't projected on, so their neighbours' counts and shares take in part of that weight.", "The empty d shell of Cs isn't projected on, so the other atoms' shares take in part of that weight.", "The d shell of Nd is wide enough to take in part of the neighbours' states, so its weight in the filled states can be too high.", "These states are calculated without spin–orbit coupling, which would split Cs 5p.", "The remaining notes are on the crystal's structure and ground state.", "Nd is calculated as trivalent, with its 4f electrons held in the core, so their moment and levels are left out. Its PAW file is pslibrary's, regenerated with an added f projector that was set by agreement with VASP.", "The gap in r²SCAN is usually too narrow, but the 4f levels that are left out, above all Pr's and Tb's, can really lie inside a wide gap, and make the real one narrower still."], "values": {"filled_shells": {"Cs 5p": {"electrons_per_atom": 5.9, "centre_eV": -5.87, "lower_mark_eV": -6.3, "upper_mark_eV": -4.7}, "Nd 5d": {"electrons_per_atom": 1.1, "centre_eV": -2.77, "lower_mark_eV": -4.3, "upper_mark_eV": -0.9}, "Cr 3d": {"electrons_per_atom": 3.9, "centre_eV": -3.46, "lower_mark_eV": -4.2, "upper_mark_eV": -2.8}, "O 2p": {"electrons_per_atom": 4.7, "centre_eV": -1.9, "lower_mark_eV": -3.8, "upper_mark_eV": -0.3}}, "shares_within_0.3_eV_of_the_valence_band_top_percent": {"O 2p": 98, "the rest": 2}, "shares_within_0.3_eV_of_the_conduction_band_bottom_percent": {"Cr 3d": 54, "O 2p": 38, "Nd 5d": 2, "the rest": 6}, "shares_of_the_highest_filled_state_percent": {"O 2p": 98, "the rest": 2}, "shares_of_the_lowest_empty_state_percent": {"Cr 3d": 54, "O 2p": 37, "Nd 5d": 3, "the rest": 5}}, "structure": {"cell": {"a": 28.011, "b": 10.401, "c": 10.458, "beta": 107.3}, "sites": [["Cs", "4c", 0.25, 0.25, 0], ["Cs", "4e", 0, 0.587, 0.25], ["Cs", "8f", 0.0546, 0.0786, 0.1478], ["Cs", "8f", 0.1539, 0.4521, 0.2319], ["Nd", "8f", 0.1714, 0.1319, 0.5741], ["Cr", "8f", 0.078, 0.303, 0.4395], ["Cr", "8f", 0.1179, 0.18, 0.8871], ["Cr", "8f", 0.229, 0.103, 0.3539], ["O", "8f", 0.0418, 0.3735, 0.5114], ["O", "8f", 0.0589, 0.1518, 0.8589], ["O", "8f", 0.0623, 0.3391, 0.2813], ["O", "8f", 0.0789, 0.1434, 0.457], ["O", "8f", 0.1302, 0.3298, 0.9257], ["O", "8f", 0.1347, 0.1443, 0.7517], ["O", "8f", 0.1376, 0.3438, 0.5118], ["O", "8f", 0.1506, 0.0882, 0.0145], ["O", "8f", 0.1719, 0.1548, 0.3342], ["O", "8f", 0.2296, 0.0279, 0.7677], ["O", "8f", 0.2366, 0.287, 0.6892], ["O", "8f", 0.2497, 0.0692, 0.5138]], "relaxed_in": "r²SCAN", "starting_structure": "a measured one from the Crystallography Open Database"}, "ground_state": {"method": "r²SCAN", "program": "our DFT code", "energy_above_hull_meV_per_atom": 0, "magnetic_order_without_4f_moments": "none"}, "notes_on_the_results": {"notes": ["The highest energy at which Cs 5p holds most of the states is −5.36 eV, and the next band begins 0.85 eV above that."]}, "run_times": {"this_property": ["Our DFT code, r²SCAN single point with density of states (76 atoms, 3×3×3 k-mesh, 6×6×6 k-mesh for the density of states): 7.4 min on 16 vCPUs (AMD EPYC)."]}}